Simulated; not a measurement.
{"formula": "La4Pd3Sb8", "space_group": "P-4m2", "property": "optical response and colour of a metal", "method": {"name": "r²SCAN+rVV10", "program": "dft", "known_error": "In our tests on 21 metals, its reflectance near 633 nm missed the measured one by 4 percentage points in the median, but by 19 to 28 in copper, TiN and AuAl₂, and in an earlier test by 38 in VN."}, "notes": ["The spectrum is that of independent particles, without local fields or spin–orbit coupling. The free electrons' damping isn't calculated, but taken as 0.1 eV. The transitions between bands are smeared by 0.1 eV, and their lifetimes, which would smooth peaks and dips, are left out.", "A reflectance is a flat surface's at normal incidence, and the colour is that of its mirror reflection in daylight. They and ε are means over polarisations. The film is free-standing and has that mean ε, and the sunlight is AM1.5G. The sphere is far smaller than the wavelength, and a value for a range is a mean over photon energy. The dip is the lowest clear local minimum from 390 to 750 nm, and its place is only rough.", "r²SCAN+rVV10 misplaces the f levels of La, so the transitions from or to them are unreliable.", "The lowest plasmon is taken as the first energy at which ε₁ rises through zero with an ε₂ under 2, or under 5 if that zero is sharp. The strongest peak of energy loss can lie far higher. Over 8 eV ε₁ often grazes zero, so the plasmon can be many eV wide, and another zero could have counted. Its energy hasn't been tested against measurement."], "structure": {"cell": {"a": 4.488, "c": 20.042}, "sites": [["La", "2g", 0, 0.5, 0.1267], ["La", "2g", 0, 0.5, 0.6181], ["Pd", "1a", 0, 0, 0], ["Pd", "1b", 0.5, 0.5, 0], ["Pd", "1c", 0.5, 0.5, 0.5], ["Sb", "2e", 0, 0, 0.2528], ["Sb", "2f", 0.5, 0.5, 0.2535], ["Sb", "2g", 0, 0.5, 0.4335], ["Sb", "2g", 0, 0.5, 0.9271]], "relaxed_in": "r²SCAN+rVV10", "starting_structure": "a calculated one from the Alexandria database"}, "values": {"unscreened_plasma_energy_of_free_electrons_eV": 3.42, "least_unscreened_plasma_energy_over_polarisations_eV": 1.07, "polarisation_of_plasmon_and_onset": "across c", "lowest_plasmon_eV": 13.82, "interband_onset_eV": null, "reflectance_percent": {"450 nm": 39, "550 nm": 41, "633 nm": 50, "650 nm": 53}, "permittivity_at_633_nm": {"ε1": -1.9, "ε2": 9.3}, "dip_in_reflectance": {"wavelength_nm": 460, "reflectance_percent": 39}, "interband_ε2": {"0.5 eV": 74, "0.75 eV": 45, "1 eV": 29, "1.25 eV": 19, "1.5 eV": 13, "2 eV": 8.8, "3 eV": 11, "5 eV": 7.9}, "plasmonic_quality_−ε1/ε2_at_633_nm": 0.2, "colour_CIELAB": {"L*": 71, "a*": 3, "b*": 4, "C*": 5}, "sunlight_absorbed_by_an_opaque_piece_percent": 43, "daylight_through_a_10_nm_film_percent": 42, "width_of_hyperbolic_range_eV": 0.0, "absorption_of_a_small_sphere_in_water_um2_per_um3": {"400 to 700 nm": 21, "700 to 1350 nm": 5.9}, "mean_interband_ε2_from_800_to_2500_nm": 32}, "ground_state": {"method": "r²SCAN+rVV10", "program": "dft", "energy_above_hull_meV_per_atom": 24, "magnetic_order": "none"}, "notes_on_the_results": {"notes": ["The free electrons' plasma energy is 3.42 eV (4.1 across c and 1.1 along c). The plasmon is given for light polarised across c, where the crystal conducts best. That polarisation's ε₁ first rises through zero at 2.51 eV, but with an ε₂ of 9.1 that is too damped to count as a plasmon. The lowest zero that is sharp, or has little loss, is the plasmon at 13.82 eV.", "For light polarised across c, the ε₂ of the transitions between bands is already over 1 at 0.3 eV, the lowest energy that is looked at, so no onset is given. A clear window, in which it stays under 1 just above the plasmon, is looked for only where the plasmon lies under 5 eV.", "At 633 nm, by axis, ε is −4.6 + 7.8i across c and 3.5 + 12i along c. Depending on the polarisation, it reflects 54% across c and 41% along c, a contrast of 13 points.", "Between 0.5 and 5 eV, a small sphere of it in water absorbs with its most prominent peak at 2.04 eV, where its cross-section for each volume is 24 μm² per μm³ and ε is −2.9 + 7.6i for the polarisation that absorbs most. By 5 eV that cross-section has risen further, to 63. The sphere's plasmon needs ε₁ near −3.5 and a small ε₂.", "From 0.36 eV to 2.50 eV, ε₁ is negative for one polarisation and positive for another, and that is the widest of several such stretches. But to count as hyperbolic it has to be larger in size than ε₂ in both, and no such range is 0.05 eV wide. Within that stretch it comes nearest at 0.66 eV, where ε is −69 + 69i across c and 13 + 29i along c."]}, "run_times": {"this_property": ["r²SCAN+rVV10 single point with independent-particle optics (15 atoms, 196 k-points, 98-point k-mesh for the optics, 285 bands, k·p interpolation between the k-points): 85 s on 16 vCPUs (AMD EPYC)."]}}